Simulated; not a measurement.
{"formula": "RbNa2MnCl6", "space_group": "P1", "property": "relaxed structure and formation energy", "method": {"name": "r²SCAN+U+rVV10 (U = 1.7 eV on Mn)", "program": "dft", "known_error": "On oxides and halides with a U in our tests, it missed measured formation enthalpies by 0.03 eV per atom and volumes by 2% on average. Its competing phases and elements may have used any of our builds. Put on one zero, their energies agreed within 0.13 meV per atom in nine of ten, but about one magnetic run in fifty ended in another state."}, "notes": ["A learned potential took the relaxation's first steps, and DFT finished it. No distortion of lower symmetry was looked for, except any that an order of spins or orbitals brings, so the crystal may be unstable against one.", "The hull is built from a list of measured and predicted phases of these elements, in the same method. Most of those were relaxed by a learned potential and then loosely by DFT, which in a few left the potential's cell as it was.", "The energies of the metals with a U, and of O₂, F₂ and Cl₂, each have a shift that is fitted to measured formation enthalpies.", "A label such as Na1 counts that element's sites, in the structure's order.", "The formation energy is relative to bcc Rb, bcc Na, Mn's fitted energy and Cl₂'s fitted energy.", "Our list of phases has no other structure of this formula, so none was compared.", "In our tests on five chlorides and bromides, the gap in r²SCAN with a U was up to 1.5 eV too narrow.", "r²SCAN+U+rVV10 can choose the wrong magnetic order, or give one to a crystal that really has none."], "caution": "Some of these results are doubtful; see the notes after them.", "structure": {"cell": {"a": 6.731, "b": 6.911, "c": 7.352, "alpha": 89.7, "beta": 62.16, "gamma": 63.04}, "sites": [["Rb", "1a", 0, 0, 0], ["Na", "1a", 0.5697, 0.7231, 0.176], ["Na", "1a", 0.6117, 0.178, 0.5994], ["Mn", "1a", 0.9472, 0.5211, 0.5965], ["Cl", "1a", 0.1039, 0.5318, 0.8198], ["Cl", "1a", 0.1043, 0.7302, 0.3836], ["Cl", "1a", 0.3954, 0.1392, 0.3822], ["Cl", "1a", 0.5517, 0.9109, 0.8511], ["Cl", "1a", 0.7112, 0.3793, 0.8365], ["Cl", "1a", 0.8086, 0.4523, 0.378]], "relaxed_in": "r²SCAN+U+rVV10 (U = 1.7 eV on Mn)", "before_relaxation": {"source": "a calculated one from the Alexandria database", "space_group": "P1", "cell": {"a": 6.931, "b": 7.077, "c": 7.473, "alpha": 89.84, "beta": 62.38, "gamma": 63.87}, "sites": [["Rb", "1a", 0, 0, 0], ["Na", "1a", 0.5668, 0.7265, 0.1659], ["Na", "1a", 0.5866, 0.1871, 0.6072], ["Mn", "1a", 0.9553, 0.5164, 0.5773], ["Cl", "1a", 0.1005, 0.5436, 0.7963], ["Cl", "1a", 0.1096, 0.7163, 0.37], ["Cl", "1a", 0.4084, 0.137, 0.3636], ["Cl", "1a", 0.5561, 0.8881, 0.8253], ["Cl", "1a", 0.749, 0.3588, 0.806], ["Cl", "1a", 0.8235, 0.4466, 0.3637]]}}, "values": {"formation_energy_eV_per_atom": -1.749, "energy_above_hull_meV_per_atom": 87, "band_gap_eV": 0.64, "gap_is_direct": false, "least_direct_gap_eV": 0.71, "density_g_per_cm3": 2.55, "volume_Å3_per_atom": 26.02, "magnetic_order": "ferromagnetic", "kind_of_order_is_decided_in_this_method": false, "net_moment_μB_per_formula_unit": 4.0, "dimensions_of_bonding": 3, "is_polar": true, "nearest_neighbours_Å": {"Mn–Cl": 2.32, "Na–Cl": 2.63, "Rb–Cl": 3.08}, "neighbours": {"Rb": "6 Cl at 3.08 to 3.54 Å [1 more Cl at 3.93 Å]", "Na1 and Na2": "6 Cl at 2.63 to 2.99 Å", "Mn": "6 Cl at 2.32 to 2.63 Å [MnCl₆ octahedron, uneven bonds, angles 83 to 102°]", "Cl1 and Cl4": "1 Mn at 2.35 to 2.60 Å, 2 Na at 2.63 to 2.91 Å and 1 Rb at 3.08 to 3.14 Å", "Cl2 and Cl6": "1 Mn at 2.34 Å, 2 Na at 2.75 to 2.99 Å and 1 Rb at 3.50 to 3.54 Å", "Cl3": "1 Mn at 2.63 Å, 2 Na at 2.70 Å and 1 Rb at 3.34 Å", "Cl5": "1 Mn at 2.32 Å, 2 Na at 2.72 and 2.93 Å and 1 Rb at 3.10 Å"}, "shortest_distances_of_other_pairs_Å": {"Na–Mn": 3.65, "Rb–Na": 3.76}, "lowest_mixture_of_other_formulas": [{"formula": "Na6MnCl8", "space_group": "Fm-3m", "share_of_atoms": 0.5, "formation_energy_eV_per_atom": -2.003, "structure_is_from": "the Materials Project"}, {"formula": "Rb2MnCl6", "space_group": "Fm-3m", "share_of_atoms": 0.45, "formation_energy_eV_per_atom": -1.671, "structure_is_from": "the Materials Project"}, {"formula": "MnCl2", "space_group": "R-3m", "share_of_atoms": 0.05, "formation_energy_eV_per_atom": -1.635, "structure_is_from": "the Materials Project"}], "energy_above_that_mixture_meV_per_atom": 87}, "notes_on_the_results": {"notes": ["The lowest orders that were compared lie within 1 meV per magnetic atom of each other, so in this method the crystal would order only below about 10 K, if at all, unless other pairs of spins couple more strongly.", "Through its 6 Cl, Na1 shares a face with 1 Mn, and corners with 6 Na (Na–Cl–Na 118 to 155°) and 3 Mn. Through its 6 Cl, Na2 shares edges with 3 Mn, and corners with 6 Na (Na–Cl–Na 118 to 155°). Through its 6 Cl, Mn shares a face with 1 Na, edges with 3 Na, and corners with 3 Na. That count leaves out Rb.", "The magnetic order is undecided, since the lowest states are too close to rank with confidence.", "The gap depends on the order: in r²SCAN+U+rVV10 and on the same k-points, another state, with opposed spins and no net moment, has a gap that is 0.09 eV wider.", "Occupations of the d shells' natural orbitals, out of 1 for each spin, with U = 1.7 eV on Mn: Mn, majority 1.00 × 3, 0.99, 0.61 and minority 0.23, 0.15, 0.06, 0.05 × 2.", "The electrons with a U may settle in several states, and this is the lowest that a search found in this cell.", "The band gap is indirect, from the zone-boundary point k = (0, 0, 0.5) to the zone-boundary point k = (0.5, 0.5, 0.5). Both edges of the gap belong to the majority spin. The least direct gap within one spin lies at the zone-boundary point k = (0.5, 0.5, 0.5). Here k is in the reciprocal axes of the conventional cell."]}, "run_times": {"relaxation_and_ground_state": ["The learned potential PET-OMat, first guess at the structure, which DFT may not use (10 atoms): 6 s on 4 vCPUs (AMD EPYC).", "r²SCAN+U+rVV10 single point, 4 runs (10 atoms, spin-polarised): from 24 s to 55 s (both of those: 3×3×3 k-mesh, light settings) on 4 vCPUs (Intel Xeon), summing to 2.4 min.", "r²SCAN+U+rVV10 single point, 15 runs (spin-polarised): from 12 s (10 atoms, 80 k-points, light settings) to 62 s (20 atoms, 72 k-points) on 16 vCPUs, summing to 6.0 min.", "r²SCAN+U+rVV10 search for the lowest filling of the orbitals, 2 runs (10 atoms, 12 k-points, spin-polarised, light settings): 34 to 35 s each on 4 vCPUs (Intel Xeon).", "r²SCAN+U+rVV10 relaxation, 2 runs (10 atoms, spin-polarised): 10 s (80 k-points, 2 steps) and 25 s (36 k-points, 7 steps) on 16 vCPUs.", "r²SCAN+U+rVV10 single point with band energies, 2 runs (10 atoms, 144 k-points, spin-polarised): 23 s (bands at 45 k-points) and 39 s (bands at 261 k-points) on 16 vCPUs (Intel Xeon).", "Together these used 2.3 vCPU-hours."]}}